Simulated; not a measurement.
{"subject": "a clean grain boundary", "material": "Hf (hcp)", "boundary": "(31-41) twin boundary", "method": "Plane-wave PAW DFT in our DFT code, at 0 K, without vibrations or spin–orbit coupling. The cell is a periodic bicrystal of 64 atoms, with two equivalent boundaries about 12 Å apart. r²SCAN relaxed its atoms (to 0.01 eV/Å, from a shaken start in place of the program's test for saddles) and its third vector, with the other two held at r²SCAN's bulk lattice. The boundary's energy is the bicrystal's excess over the perfect crystal, on the same k-points in the plane. The work of separation is the energy to part one boundary into two faces in the same repeat, so it has no plastic work and no larger reconstruction. The faces are as the cut leaves them, and may keep part of the boundary. r²SCAN relaxed the faces on a coarser mesh, and their energy is on the bicrystal's. The values in PBEsol and RPBE are single points on r²SCAN's structures, scaled evenly to each method's own bulk volume. The bicrystal's mesh has 58 k-points, a Gaussian smearing of 0.15 eV is extrapolated to none, and the smooth cutoff's middle is 450 eV in r²SCAN, 450 eV in PBEsol and 450 eV in RPBE. The search for lower electronic states was on for these energies.", "search": "Potentials only proposed the structures. 2,859 trials, many with annealing, varied the grains' slide and the boundary's number of atoms, in repeats of up to 2 coincidence cells. Most ran on the learned potential NEP89, and the learned potential PET-MAD ranked the best. The first two searches, which were independent, ended on the same energy. r²SCAN relaxed 3 candidates, and this is the lowest that ended soundly, or the simplest within 0.003 J/m² plus 0.7% of it. The cut is the weakest that the potential found among 61 flat and wavy ones, with the two weakest compared in r²SCAN.", "lab_check": "This sort missed its lab check, of clean boundaries in metals. The median of three of our higher-energy boundaries stood for a polycrystal. The energies were measured hot, and ours are at 0 K. Works of separation are unchecked.", "our_tests": "These are of samples from all our crystals. Of 62 boundaries searched again, about three times as long and from other seeds, 4 fell by 3 to 5% in energy and no other by over 1%. In 30, grains 1.7 times as thick changed the energy by 1.3% on average (at most 6.5%), and the excess volume by 0.03 Å (10% of its mean). Relaxing 13 again, with no symmetry and the program's own tolerances and test for saddles, left 12 within 0.5%, while one grain of the other transformed. On six, VASP's r²SCAN was within 3% of our DFT code's in the work of separation, and in the energy within 4%, or 0.003 J/m² for a twin of 0.02.", "geometry": {"relation": "The upper grain is the lower one turned by 180° about the boundary's normal.", "disorientation_deg": 33, "lower_grain's_directions": {"x": "[-12-1-3]"}, "r²SCAN_lattice_constants_A": [3.198, 3.198, 5.047], "in_series": ["twins by 180° about the boundary's normal"]}, "boundary_energy_J_m2": {"r²SCAN": 0.813, "PBEsol": 0.76, "RPBE": 0.765}, "work_of_separation_J_m2": {"r²SCAN": 3.32, "PBEsol": 3.4, "RPBE": 2.78}, "agreement": "The methods agree on the sign of the boundary's energy, and span 7% of r²SCAN's value. The methods agree on the sign of the work of separation, and span 19% of r²SCAN's value.", "r²SCAN_plain_faces": {"about": "r²SCAN relaxed the perfect crystal's slab, 14 Å thick or more and in its smallest repeat, at the flat cut on this plane that the potential found weakest. Where the grains' planes differ, it's the mean of their two slabs. The work to those faces is the work of that cleaving less the boundary's energy.", "work_of_cleaving_the_perfect_crystal_J_m2": 4.11, "work_of_separation_to_those_faces_J_m2": 3.3}, "r²SCAN_form": {"about": "A bond joins atoms within 3.84 Å. An atom is disturbed if its nearest shells, of twelve or more atoms, lie, as a root mean square, over a tenth of the shortest bond from their places in either grain. A hole's radius is the distance from its middle to the nearest nucleus. Counts are for one boundary.", "excess_volume_A3_per_A2": 0.13, "repeat_in_coincidence_cells": 1, "repeat's_area_A2": 58.9, "the_boundary's_plane_is": "a glide plane", "disturbed_atoms_per_nm2": 23.8, "net_bonds_missing_per_nm2": -1.7, "bonds_cut_in_separation_per_nm2": 42.5, "shortest_distances_A": {"bicrystal": {"Hf–Hf": 2.83}, "bulk": {"Hf–Hf": 3.13}}, "roomiest_hole's_radius_A": {"bicrystal": 2.25, "bulk": 2.24}}, "r²SCAN_sites": {"about": "The 12 most disturbed of the boundary's unlike sites, and then the bulk's.", "columns": ["element", "height_over_the_boundary_A", "in_each_repeat", "bonds", "shortest_bond_A", "mean_bond_A", "voronoi_volume_A3"], "rows": [["Hf", 0.21, 2, 11, 2.83, 3.09, 21.1], ["Hf", 0.4, 2, 13, 2.99, 3.29, 23.8], ["Hf", 1.17, 2, 11, 2.85, 3.12, 21.7], ["Hf", 1.31, 2, 14, 3.0, 3.32, 23.7], ["Hf", 1.56, 2, 12, 2.85, 3.22, 22.8], ["Hf", 2.54, 2, 11, 2.83, 3.14, 22.3], ["Hf", 2.12, 2, 13, 2.99, 3.26, 23.6], ["Hf", 3.25, 2, 12, 2.96, 3.2, 22.6], ["Hf", 2.98, 2, 12, 3.0, 3.19, 22.7], ["Hf", 3.79, 2, 12, 3.06, 3.2, 23.0], ["Hf", 3.92, 2, 12, 2.95, 3.19, 22.5], ["Hf", 4.76, 2, 12, 3.02, 3.17, 22.2], ["Hf", "bulk", null, 12, 3.13, 3.16, 22.4]]}, "r²SCAN_other_forms": [{"repeat_in_coincidence_cells": 1, "boundary_energy_J_m2": 0.81, "excess_volume_A3_per_A2": 0.17}, {"repeat_in_coincidence_cells": 1, "boundary_energy_J_m2": 0.891, "excess_volume_A3_per_A2": 0.27}], "r²SCAN_structure": {"about": "The relaxed bicrystal, in Cartesian Å. One boundary lies at z = 12.28, and the other at about 0.", "cell": [[5.975, 0.0, 0.0], [0.018, 9.853, 0.0], [0.0, 0.0, 24.563]], "atoms": ["Hf 0.44 2.94 0.21", "Hf 2.16 5.37 0.40", "Hf 3.59 2.59 1.17", "Hf 5.20 5.45 1.31", "Hf 3.92 8.28 1.56", "Hf 5.83 0.65 2.12", "Hf 1.08 7.63 2.54", "Hf 1.42 3.56 2.98", "Hf 2.78 0.65 3.25", "Hf 3.28 5.90 3.79", "Hf 4.52 3.06 3.92", "Hf 4.90 8.59 4.54", "Hf 0.25 5.76 4.76", "Hf 0.62 1.29 5.34", "Hf 1.96 8.29 5.43", "Hf 2.36 3.88 6.00", "Hf 3.63 1.04 6.28", "Hf 4.04 6.49 6.85", "Hf 5.36 3.64 6.95", "Hf 5.76 9.02 7.52", "Hf 1.10 6.19 7.75", "Hf 1.46 1.87 8.36", "Hf 2.72 8.87 8.49", "Hf 3.20 4.28 9.03", "Hf 4.57 1.36 9.30", "Hf 4.92 7.15 9.74", "Hf 0.15 4.28 10.16", "Hf 2.08 6.50 10.72", "Hf 0.81 9.33 10.97", "Hf 2.39 2.34 11.11", "Hf 3.84 9.41 11.88", "Hf 5.55 1.99 12.07", "Hf 5.56 6.92 12.49", "Hf 3.83 4.49 12.68", "Hf 2.40 7.27 13.45", "Hf 0.80 4.40 13.59", "Hf 2.07 1.57 13.84", "Hf 0.16 9.20 14.40", "Hf 4.91 2.22 14.82", "Hf 4.58 6.29 15.27", "Hf 3.21 9.21 15.53", "Hf 2.72 3.95 16.07", "Hf 1.47 6.79 16.21", "Hf 1.09 1.26 16.82", "Hf 5.75 4.09 17.04", "Hf 5.37 8.57 17.62", "Hf 4.04 1.56 17.71", "Hf 3.64 5.97 18.28", "Hf 2.37 8.81 18.56", "Hf 1.95 3.36 19.13", "Hf 0.63 6.21 19.23", "Hf 0.24 0.83 19.80", "Hf 4.90 3.67 20.03", "Hf 4.53 7.98 20.64", "Hf 3.27 0.98 20.77", "Hf 2.79 5.57 21.31", "Hf 1.43 8.49 21.58", "Hf 1.07 2.70 22.02", "Hf 5.84 5.57 22.44", "Hf 3.92 3.35 23.01", "Hf 5.19 0.52 23.25", "Hf 3.60 7.51 23.39", "Hf 2.15 0.44 24.16", "Hf 0.45 7.86 24.35"]}, "notes_on_the_results": {"doubts": ["In r²SCAN the cleaved cell is spin-polarised."]}, "run_times": ["search for the boundary's low forms, on the learned potential NEP89 (in LAMMPS) and the learned potential PET-MAD, 2 runs: 704 to 849 s each on 16 vCPUs (AMD EPYC).", "r²SCAN relaxation of the bulk, in our DFT code (2 atoms): 24 s on 16 vCPUs (AMD EPYC).", "r²SCAN relaxation of one form of the boundary, with single points of it and of the perfect crystal, in our DFT code, 3 runs (64 to 68 atoms): 807 to 1,611 s each on 16 vCPUs (Intel Xeon).", "r²SCAN single points of the bicrystal and the perfect crystal, in our DFT code (64 atoms): 3,234 s on 16 vCPUs (Intel Xeon).", "search for the weakest cut, on the learned potential PET-MAD (64 atoms): 52 s on 16 vCPUs (AMD EPYC).", "r²SCAN relaxation and single point of the cleaved cell, in our DFT code, in which at least one calculation stopped for want of memory (64 atoms): 22,926 s on 16 vCPUs (Intel Xeon).", "r²SCAN relaxation and single point of the cleaved cell, in our DFT code, 2 runs (38 to 64 atoms): 91 to 241 s each on one H100.", "r²SCAN relaxation and single point of the cleaved cell, in our DFT code (64 atoms): 7,982 s on 16 vCPUs (Intel Xeon).", "PBEsol relaxation of the bulk, in our DFT code (2 atoms): 19 s on 16 vCPUs (AMD EPYC).", "PBEsol single points of the bicrystal and the perfect crystal, in our DFT code (64 atoms): 33 s on one H100.", "PBEsol single point of the cleaved cell, in our DFT code (64 atoms): 30 s on one H100.", "RPBE relaxation of the bulk, in our DFT code (2 atoms): 31 s on 16 vCPUs (Intel Xeon).", "RPBE single points of the bicrystal and the perfect crystal, in our DFT code (64 atoms): 32 s on one H100.", "RPBE single point of the cleaved cell, in our DFT code (64 atoms): 62 s on one H100.", "r²SCAN single points of the bicrystal and the perfect crystal, in our DFT code, 2 runs (68 atoms): 57 to 58 s each on one H100.", "search for the perfect crystal's weakest flat cut, on the learned potential PET-MAD (38 atoms): 41 s on 8 vCPUs (AMD EPYC)."]}